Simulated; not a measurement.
{"material": "amorphous Be₀.₇Hf₀.₃O₁.₃ on 4H-SiC", "family": "amorphous insulators on GaN and silicon carbide", "design": {"channel": "4H-SiC", "host": "Be", "guest": "Hf", "share": 0.3, "nitrogen": 0}, "what": "one periodic stack of amorphous Be₀.₇Hf₀.₃O₁.₃ and 4H-SiC(0001), with two interfaces", "formula": "Be35Hf15C120H24O77Si120", "method": "Quenched from the melt with the learned potential PET-MAD, and partly relaxed in r²SCAN with the channel's inner planes held. The barriers use this stack's line-up, HSE06 edges for the channel, and dielectric-dependent PBE0 edges for the vibrating glass. The channel is two mirrored halves, whose backs are capped with hydrogen and face each other across a gap.", "check_against_measurements": {"summary": "Barriers for holes were compared with 18 photoemission values from three groups, mostly of simple oxides on GaN. A change of insulator within one group's values was 0.63 eV off, against 1.03 eV for predicting no change, but among the metal oxides alone it was hardly better than predicting no change. Barriers for electrons failed the same check (1.6 eV off, no better than no change), and oxynitrides, the interface's own dipole and the other properties are unchecked.", "properties": {"barrier for holes": {"bar": "missed, with an error in a change of 0.63 eV, where 0.5 was allowed and predicting no change gives 1.03", "least_change_taken_as_resolved": "0.65 eV"}}, "failed": {"barrier for electrons": "an error in a change of 1.63 eV, against a bar of 0.50 and 1.60 for predicting no change"}}, "known_limit": "Against 12 measured cases on GaN and SiC, ten of this method's conduction edges were within about 0.8 eV, as often high as low. MgO's was about 3 eV too low, and that of an oxide of Al and Ti 1.5 eV too high. So a change in the barrier for electrons between insulators was no better than predicting none.", "caveats": ["By our own rule, a cell is partly crystallised if its cations' strongest Bragg peak is over half a perfect crystal's. Glassy ones have 0.15 to 0.4 of it, and some lie between.", "The hybrid's gaps of these glasses can miss those of real films by about 2 eV either way. Silica's is 9.9 eV against a measured 8.9 (Afanas'ev and Stesmans, 2000), and MgO's barriers on GaN are 2.3 eV for holes and 0.1 for electrons, against a measured 1.2 and 2.8 (Supardan and colleagues, 2019)."], "quench_ps": 13.8, "partly_crystallised": false, "strongest_bragg_peak_of_the_cations": 0.117, "barriers_ev": {"electrons": 1.281, "holes": 2.694}, "r2scan_gap_at_one_k_point_ev": 2.918, "largest_force_left_ev_angstrom": 0.087, "structure_from_learned_potential": {"lattice_angstrom": [[9.228, 5.328, 0.0], [-9.228, 5.328, 0.0], [0.0, 0.0, 43.116]], "sites_fractional": [["Si", 0.0002, 0.5062, 0.6395], ["Si", 0.168, 0.8375, 0.6373], ["Si", 0.0047, 0.0044, 0.6386], ["Si", 0.1669, 0.3372, 0.6355], ["Si", 0.3359, 0.668, 0.6363], ["Si", 0.3338, 0.1697, 0.6354], ["Si", 0.4995, 0.5032, 0.6314], ["Si", 0.6666, 0.8338, 0.6332], ["Si", 0.5057, 0.9976, 0.6343], ["Si", 0.6655, 0.3307, 0.6343], ["Si", 0.8263, 0.6681, 0.6373], ["Si", 0.8371, 0.1682, 0.6352], ["C", 0.1674, 0.6693, 0.6233], ["C", 0.3364, 0.0017, 0.622], ["C", 0.1669, 0.1694, 0.6213], ["C", 0.3307, 0.5016, 0.6199], ["C", 0.4989, 0.8315, 0.6199], ["C", 0.5002, 0.3339, 0.6205], ["C", 0.6667, 0.6688, 0.6185], ["C", 0.8373, 0.0011, 0.6216], ["C", 0.6692, 0.1663, 0.62], ["C", 0.8335, 0.5021, 0.6231], ["C", 0.0, 0.835, 0.6231], ["C", 0.001, 0.3399, 0.6221], ["Si", 0.1663, 0.6668, 0.5782], ["Si", 0.3334, 0.9999, 0.5776], ["Si", 0.1661, 0.1668, 0.5775], ["Si", 0.3323, 0.5004, 0.5767], ["Si", 0.4993, 0.8326, 0.5766], ["Si", 0.4998, 0.3329, 0.5767], ["Si", 0.6673, 0.6674, 0.5761], ["Si", 0.8349, 0.0002, 0.5775], ["Si", 0.6672, 0.1665, 0.5768], ["Si", 0.834, 0.5007, 0.5781], ["Si", 0.9998, 0.8338, 0.5783], ["Si", 0.0002, 0.3353, 0.5778], ["C", 0.1667, 0.5, 0.5627], ["C", 0.3333, 0.8333, 0.5627], ["C", 0.1667, 1.0, 0.5627], ["C", 0.3333, 0.3333, 0.5627], ["C", 0.5, 0.6667, 0.5627], ["C", 0.5, 0.1667, 0.5627], ["C", 0.6667, 0.5, 0.5627], ["C", 0.8333, 0.8333, 0.5627], ["C", 0.6667, 1.0, 0.5627], ["C", 0.8333, 0.3333, 0.5627], ["C", 0.0, 0.6667, 0.5627], ["C", 0.0, 0.1667, 0.5627], ["Si", 0.1667, 0.5, 0.5188], ["Si", 0.3333, 0.8333, 0.5188], ["Si", 0.1667, 1.0, 0.5188], ["Si", 0.3333, 0.3333, 0.5188], ["Si", 0.5, 0.6667, 0.5188], ["Si", 0.5, 0.1667, 0.5188], ["Si", 0.6667, 0.5, 0.5188], ["Si", 0.8333, 0.8333, 0.5188], ["Si", 0.6667, 1.0, 0.5188], ["Si", 0.8333, 0.3333, 0.5188], ["Si", 0.0, 0.6667, 0.5188], ["Si", 0.0, 0.1667, 0.5188], ["C", 0.1667, 0.6667, 0.5042], ["C", 0.3333, 0.0, 0.5042], ["C", 0.1667, 0.1667, 0.5042], ["C", 0.3333, 0.5, 0.5042], ["C", 0.5, 0.8333, 0.5042], ["C", 0.5, 0.3333, 0.5042], ["C", 0.6667, 0.6667, 0.5042], ["C", 0.8333, 0.0, 0.5042], ["C", 0.6667, 0.1667, 0.5042], ["C", 0.8333, 0.5, 0.5042], ["C", 0.0, 0.8333, 0.5042], ["C", 0.0, 0.3333, 0.5042], ["Si", 0.1667, 0.6667, 0.4604], ["Si", 0.3333, 0.0, 0.4604], ["Si", 0.1667, 0.1667, 0.4604], ["Si", 0.3333, 0.5, 0.4604], ["Si", 0.5, 0.8333, 0.4604], ["Si", 0.5, 0.3333, 0.4604], ["Si", 0.6667, 0.6667, 0.4604], ["Si", 0.8333, 0.0, 0.4604], ["Si", 0.6667, 0.1667, 0.4604], ["Si", 0.8333, 0.5, 0.4604], ["Si", 0.0, 0.8333, 0.4604], ["Si", 0.0, 0.3333, 0.4604], ["C", 1.0, 0.5, 0.4459], ["C", 0.1667, 0.8333, 0.4459], ["C", 0.0, 0.0, 0.4459], ["C", 0.1667, 0.3333, 0.4459], ["C", 0.3333, 0.6667, 0.4459], ["C", 0.3333, 0.1667, 0.4459], ["C", 0.5, 0.5, 0.4459], ["C", 0.6667, 0.8333, 0.4459], ["C", 0.5, 1.0, 0.4459], ["C", 0.6667, 0.3333, 0.4459], ["C", 0.8333, 0.6667, 0.4459], ["C", 0.8333, 0.1667, 0.4459], ["Si", 1.0, 0.5, 0.402], ["Si", 0.1667, 0.8333, 0.402], ["Si", 0.0, 0.0, 0.402], ["Si", 0.1667, 0.3333, 0.402], ["Si", 0.3333, 0.6667, 0.402], ["Si", 0.3333, 0.1667, 0.402], ["Si", 0.5, 0.5, 0.402], ["Si", 0.6667, 0.8333, 0.402], ["Si", 0.5, 1.0, 0.402], ["Si", 0.6667, 0.3333, 0.402], ["Si", 0.8333, 0.6667, 0.402], ["Si", 0.8333, 0.1667, 0.402], ["C", 0.1667, 0.6667, 0.3874], ["C", 0.3333, 0.0, 0.3874], ["C", 0.1667, 0.1667, 0.3874], ["C", 0.3333, 0.5, 0.3874], ["C", 0.5, 0.8333, 0.3874], ["C", 0.5, 0.3333, 0.3874], ["C", 0.6667, 0.6667, 0.3874], ["C", 0.8333, 0.0, 0.3874], ["C", 0.6667, 0.1667, 0.3874], ["C", 0.8333, 0.5, 0.3874], ["C", 0.0, 0.8333, 0.3874], ["C", 0.0, 0.3333, 0.3874], ["H", 0.1667, 0.6667, 0.3626], ["H", 0.3333, 0.0, 0.3626], ["H", 0.1667, 0.1667, 0.3626], ["H", 0.3333, 0.5, 0.3626], ["H", 0.5, 0.8333, 0.3626], ["H", 0.5, 0.3333, 0.3626], ["H", 0.6667, 0.6667, 0.3626], ["H", 0.8333, 0.0, 0.3626], ["H", 0.6667, 0.1667, 0.3626], ["H", 0.8333, 0.5, 0.3626], ["H", 0.0, 0.8333, 0.3626], ["H", 0.0, 0.3333, 0.3626], ["Si", 0.9981, 0.5002, 0.9996], ["Si", 0.161, 0.828, 0.9993], ["Si", 0.999, 0.0003, 0.9994], ["Si", 0.1683, 0.3458, 0.9981], ["Si", 0.3383, 0.6712, 0.0017], ["Si", 0.3236, 0.1594, 0.998], ["Si", 0.4978, 0.493, 0.9969], ["Si", 0.671, 0.8414, 0.9998], ["Si", 0.5002, 0.0028, 0.0034], ["Si", 0.6639, 0.3278, 0.9987], ["Si", 0.8295, 0.6673, 0.9991], ["Si", 0.8409, 0.17, 0.0009], ["C", 0.1663, 0.6662, 0.0142], ["C", 0.3278, 0.9968, 0.0146], ["C", 0.1643, 0.1718, 0.0126], ["C", 0.3365, 0.5026, 0.0139], ["C", 0.503, 0.8368, 0.0156], ["C", 0.4955, 0.3266, 0.0132], ["C", 0.6626, 0.6669, 0.0128], ["C", 0.8365, 0.002, 0.0154], ["C", 0.6706, 0.167, 0.0152], ["C", 0.8302, 0.4996, 0.0133], ["C", 0.9985, 0.8336, 0.0142], ["C", 0.0016, 0.3381, 0.0152], ["Si", 0.1663, 0.6666, 0.0583], ["Si", 0.3317, 0.9996, 0.0584], ["Si", 0.1664, 0.1682, 0.0574], ["Si", 0.334, 0.4998, 0.0579], ["Si", 0.5009, 0.8337, 0.059], ["Si", 0.4988, 0.3319, 0.0574], ["Si", 0.6655, 0.6664, 0.0575], ["Si", 0.8341, 0.0002, 0.0587], ["Si", 0.6679, 0.1673, 0.0587], ["Si", 0.8325, 0.4998, 0.0577], ["Si", 0.9997, 0.8334, 0.0581], ["Si", 0.0005, 0.3343, 0.0585], ["C", 0.1667, 0.5, 0.0729], ["C", 0.3333, 0.8333, 0.0729], ["C", 0.1667, 1.0, 0.0729], ["C", 0.3333, 0.3333, 0.0729], ["C", 0.5, 0.6667, 0.0729], ["C", 0.5, 0.1667, 0.0729], ["C", 0.6667, 0.5, 0.0729], ["C", 0.8333, 0.8333, 0.0729], ["C", 0.6667, 1.0, 0.0729], ["C", 0.8333, 0.3333, 0.0729], ["C", 0.0, 0.6667, 0.0729], ["C", 0.0, 0.1667, 0.0729], ["Si", 0.1667, 0.5, 0.1168], ["Si", 0.3333, 0.8333, 0.1168], ["Si", 0.1667, 1.0, 0.1168], ["Si", 0.3333, 0.3333, 0.1168], ["Si", 0.5, 0.6667, 0.1168], ["Si", 0.5, 0.1667, 0.1168], ["Si", 0.6667, 0.5, 0.1168], ["Si", 0.8333, 0.8333, 0.1168], ["Si", 0.6667, 1.0, 0.1168], ["Si", 0.8333, 0.3333, 0.1168], ["Si", 0.0, 0.6667, 0.1168], ["Si", 0.0, 0.1667, 0.1168], ["C", 0.1667, 0.6667, 0.1314], ["C", 0.3333, 0.0, 0.1314], ["C", 0.1667, 0.1667, 0.1314], ["C", 0.3333, 0.5, 0.1314], ["C", 0.5, 0.8333, 0.1314], ["C", 0.5, 0.3333, 0.1314], ["C", 0.6667, 0.6667, 0.1314], ["C", 0.8333, 0.0, 0.1314], ["C", 0.6667, 0.1667, 0.1314], ["C", 0.8333, 0.5, 0.1314], ["C", 0.0, 0.8333, 0.1314], ["C", 0.0, 0.3333, 0.1314], ["Si", 0.1667, 0.6667, 0.1752], ["Si", 0.3333, 0.0, 0.1752], ["Si", 0.1667, 0.1667, 0.1752], ["Si", 0.3333, 0.5, 0.1752], ["Si", 0.5, 0.8333, 0.1752], ["Si", 0.5, 0.3333, 0.1752], ["Si", 0.6667, 0.6667, 0.1752], ["Si", 0.8333, 0.0, 0.1752], ["Si", 0.6667, 0.1667, 0.1752], ["Si", 0.8333, 0.5, 0.1752], ["Si", 0.0, 0.8333, 0.1752], ["Si", 0.0, 0.3333, 0.1752], ["C", 1.0, 0.5, 0.1897], ["C", 0.1667, 0.8333, 0.1897], ["C", 0.0, 0.0, 0.1897], ["C", 0.1667, 0.3333, 0.1897], ["C", 0.3333, 0.6667, 0.1897], ["C", 0.3333, 0.1667, 0.1897], ["C", 0.5, 0.5, 0.1897], ["C", 0.6667, 0.8333, 0.1897], ["C", 0.5, 1.0, 0.1897], ["C", 0.6667, 0.3333, 0.1897], ["C", 0.8333, 0.6667, 0.1897], ["C", 0.8333, 0.1667, 0.1897], ["Si", 1.0, 0.5, 0.2336], ["Si", 0.1667, 0.8333, 0.2336], ["Si", 0.0, 0.0, 0.2336], ["Si", 0.1667, 0.3333, 0.2336], ["Si", 0.3333, 0.6667, 0.2336], ["Si", 0.3333, 0.1667, 0.2336], ["Si", 0.5, 0.5, 0.2336], ["Si", 0.6667, 0.8333, 0.2336], ["Si", 0.5, 1.0, 0.2336], ["Si", 0.6667, 0.3333, 0.2336], ["Si", 0.8333, 0.6667, 0.2336], ["Si", 0.8333, 0.1667, 0.2336], ["C", 0.1667, 0.6667, 0.2482], ["C", 0.3333, 0.0, 0.2482], ["C", 0.1667, 0.1667, 0.2482], ["C", 0.3333, 0.5, 0.2482], ["C", 0.5, 0.8333, 0.2482], ["C", 0.5, 0.3333, 0.2482], ["C", 0.6667, 0.6667, 0.2482], ["C", 0.8333, 0.0, 0.2482], ["C", 0.6667, 0.1667, 0.2482], ["C", 0.8333, 0.5, 0.2482], ["C", 0.0, 0.8333, 0.2482], ["C", 0.0, 0.3333, 0.2482], ["H", 0.1667, 0.6667, 0.273], ["H", 0.3333, 0.0, 0.273], ["H", 0.1667, 0.1667, 0.273], ["H", 0.3333, 0.5, 0.273], ["H", 0.5, 0.8333, 0.273], ["H", 0.5, 0.3333, 0.273], ["H", 0.6667, 0.6667, 0.273], ["H", 0.8333, 0.0, 0.273], ["H", 0.6667, 0.1667, 0.273], ["H", 0.8333, 0.5, 0.273], ["H", 0.0, 0.8333, 0.273], ["H", 0.0, 0.3333, 0.273], ["Be", 0.2399, 0.9548, 0.875], ["Be", 0.3312, 0.7608, 0.8985], ["O", 0.7564, 0.4555, 0.7201], ["O", 0.1905, 0.9438, 0.799], ["O", 0.8472, 0.4491, 0.8621], ["O", 0.9345, 0.3347, 0.7232], ["O", 0.6281, 0.1677, 0.8679], ["O", 0.5732, 0.6578, 0.7161], ["O", 0.3692, 0.524, 0.9163], ["O", 0.3341, 0.2726, 0.9037], ["Be", 0.7791, 0.2739, 0.8517], ["Be", 0.8614, 0.028, 0.9479], ["O", 0.6043, 0.4671, 0.9035], ["Be", 0.1283, 0.9605, 0.9465], ["O", 0.5749, 0.3657, 0.836], ["O", 0.7068, 0.4484, 0.7809], ["Be", 0.4811, 0.6549, 0.8996], ["O", 0.356, 0.6936, 0.9636], ["O", 0.648, 0.2979, 0.6718], ["O", 0.5019, 0.8696, 0.9173], ["Hf", 0.1802, 0.7029, 0.7089], ["Be", 0.9222, 0.1611, 0.8887], ["O", 0.9916, 0.9912, 0.9605], ["O", 0.1691, 0.9868, 0.9102], ["O", 0.9161, 0.9271, 0.8203], ["O", 0.323, 0.1603, 0.6733], ["O", 0.0367, 0.2138, 0.814], ["Be", 0.6935, 0.2955, 0.7865], ["O", 0.4849, 0.9619, 0.8224], ["O", 0.6513, 0.8159, 0.671], ["O", 0.6524, 0.2963, 0.9619], ["Be", 0.1625, 0.3782, 0.8277], ["O", 0.8479, 0.1676, 0.6724], ["O", 0.4314, 0.6359, 0.8212], ["O", 0.4656, 0.1408, 0.9178], ["O", 0.348, 0.2491, 0.7932], ["O", 0.29, 0.3619, 0.847], ["Be", 0.7678, 0.8722, 0.8897], ["O", 0.1724, 0.3482, 0.6739], ["O", 0.7889, 0.6647, 0.6736], ["Hf", 0.652, 0.5449, 0.7445], ["Be", 0.1491, 0.7805, 0.7943], ["O", 0.81, 0.0148, 0.9116], ["O", 0.9849, 0.3164, 0.9095], ["O", 0.2525, 0.0541, 0.7238], ["O", 0.4989, 0.519, 0.6687], ["Be", 0.073, 0.6509, 0.94], ["O", 0.87, 0.1938, 0.8554], ["O", 0.6961, 0.887, 0.9625], ["Be", 0.4397, 0.8532, 0.9496], ["O", 0.8834, 0.8242, 0.891], ["O", 0.3315, 0.8804, 0.878], ["O", 0.2901, 0.5992, 0.7306], ["Be", 0.9501, 0.7219, 0.763], ["O", 0.5583, 0.1464, 0.782], ["Hf", 0.5428, 0.9461, 0.8654], ["Hf", 0.368, 0.6503, 0.777], ["O", 0.6419, 0.737, 0.9101], ["Hf", 0.9716, 0.1859, 0.7094], ["Be", 0.6463, 0.8701, 0.9278], ["Be", 0.5807, 0.1428, 0.6863], ["O", 0.1655, 0.3856, 0.9605], ["O", 0.976, 0.7015, 0.8004], ["Be", 0.3121, 0.1336, 0.9236], ["O", 0.2269, 0.4317, 0.7912], ["O", 0.374, 0.8757, 0.7228], ["O", 0.8231, 0.6706, 0.9616], ["Be", 0.4379, 0.4306, 0.9254], ["Hf", 0.5209, 0.2739, 0.8818], ["O", 0.3414, 0.6692, 0.6751], ["Be", 0.5464, 0.1526, 0.9473], ["Hf", 0.7866, 0.9288, 0.766], ["O", 0.5597, 0.8267, 0.7604], ["O", 0.4954, 0.0021, 0.9651], ["Hf", 0.7977, 0.5261, 0.8232], ["O", 0.2483, 0.7256, 0.7888], ["O", 0.0495, 0.706, 0.7393], ["Be", 0.6479, 0.6674, 0.6822], ["Be", 0.3772, 0.2015, 0.709], ["O", 0.698, 0.6439, 0.8285], ["O", 0.0325, 0.0219, 0.6769], ["Be", 0.8864, 0.4346, 0.7085], ["Be", 0.9883, 0.0842, 0.8384], ["Be", 0.3235, 0.6103, 0.8478], ["O", 0.1381, 0.8136, 0.9605], ["O", 0.5327, 0.9953, 0.6724], ["Be", 0.7636, 0.8114, 0.8363], ["O", 0.7545, 0.9955, 0.7232], ["O", 0.7545, 0.0555, 0.7962], ["Be", 0.611, 0.3393, 0.7059], ["O", 0.518, 0.1639, 0.7162], ["O", 0.2819, 0.1153, 0.9608], ["Hf", 0.7849, 0.6433, 0.9174], ["O", 0.4769, 0.3726, 0.7174], ["O", 0.9575, 0.6127, 0.912], ["O", 0.49, 0.4688, 0.9602], ["O", 0.0944, 0.8861, 0.8559], ["Be", 0.1737, 0.0103, 0.6901], ["O", 0.4968, 0.5321, 0.7726], ["O", 0.8789, 0.1786, 0.9631], ["O", 0.1719, 0.8515, 0.6761], ["Be", 0.3782, 0.0206, 0.7267], ["Be", 0.2287, 0.2473, 0.8749], ["Hf", 0.4658, 0.4627, 0.8173], ["Be", 0.0426, 0.88, 0.8228], ["Be", 0.8698, 0.1962, 0.8168], ["O", 0.9835, 0.0859, 0.7533], ["Be", 0.5994, 0.0352, 0.7963], ["O", 0.0563, 0.1169, 0.8726], ["O", 0.0052, 0.5297, 0.6788], ["Hf", 0.1709, 0.2385, 0.7738], ["Hf", 0.5499, 0.8456, 0.7104], ["Hf", 0.3451, 0.4738, 0.7038], ["Hf", 0.3852, 0.0953, 0.8125], ["Be", 0.0419, 0.9472, 0.884], ["O", 0.1959, 0.304, 0.7297], ["O", 0.1535, 0.505, 0.8489], ["O", 0.3448, 0.118, 0.8566], ["O", 0.1965, 0.6324, 0.9172], ["Be", 0.2742, 0.5464, 0.9399], ["O", 0.4113, 0.7063, 0.8745], ["O", 0.0034, 0.4967, 0.9613], ["O", 0.6974, 0.8829, 0.8574], ["Be", 0.0001, 0.336, 0.9474], ["O", 0.8044, 0.3128, 0.8124], ["O", 0.818, 0.7481, 0.7573], ["Hf", 0.0298, 0.4934, 0.8864]]}, "structure_after_r2scan": {"lattice_angstrom": [[9.228, 5.328, 0.0], [-9.228, 5.328, 0.0], [0.0, 0.0, 43.116]], "sites_fractional": [["Si", 0.9999, 0.5038, 0.6392], ["Si", 0.1679, 0.8362, 0.6371], ["Si", 0.0046, 0.0029, 0.6385], ["Si", 0.1674, 0.3357, 0.6355], ["Si", 0.3364, 0.667, 0.6361], ["Si", 0.3339, 0.1681, 0.6354], ["Si", 0.4997, 0.5015, 0.6316], ["Si", 0.6664, 0.8324, 0.6333], ["Si", 0.5057, 0.9965, 0.6342], ["Si", 0.6655, 0.3292, 0.6342], ["Si", 0.8267, 0.6664, 0.6374], ["Si", 0.8369, 0.1669, 0.6353], ["C", 0.1676, 0.6681, 0.6234], ["C", 0.3365, 0.0005, 0.622], ["C", 0.1671, 0.1682, 0.6213], ["C", 0.3313, 0.5004, 0.62], ["C", 0.4993, 0.8307, 0.6198], ["C", 0.5004, 0.3328, 0.6205], ["C", 0.6669, 0.6675, 0.6187], ["C", 0.8369, 0.9999, 0.6218], ["C", 0.6694, 0.1653, 0.62], ["C", 0.8333, 0.5006, 0.6231], ["C", 0.9999, 0.8336, 0.6231], ["C", 0.0013, 0.3381, 0.6222], ["Si", 0.1664, 0.6666, 0.5782], ["Si", 0.3336, 0.9998, 0.5776], ["Si", 0.1662, 0.1666, 0.5775], ["Si", 0.3323, 0.5002, 0.5767], ["Si", 0.4994, 0.8324, 0.5766], ["Si", 0.4997, 0.3327, 0.5768], ["Si", 0.6673, 0.6671, 0.5762], ["Si", 0.8347, 0.9998, 0.5776], ["Si", 0.6674, 0.1663, 0.5768], ["Si", 0.8338, 0.5003, 0.5781], ["Si", 0.9996, 0.8335, 0.5783], ["Si", 0.0002, 0.3348, 0.5778], ["C", 0.1667, 0.5, 0.5627], ["C", 0.3333, 0.8333, 0.5627], ["C", 0.1667, 1.0, 0.5627], ["C", 0.3333, 0.3333, 0.5627], ["C", 0.5, 0.6667, 0.5627], ["C", 0.5, 0.1667, 0.5627], ["C", 0.6667, 0.5, 0.5627], ["C", 0.8333, 0.8333, 0.5627], ["C", 0.6667, 1.0, 0.5627], ["C", 0.8333, 0.3333, 0.5627], ["C", 0.0, 0.6667, 0.5627], ["C", 0.0, 0.1667, 0.5627], ["Si", 0.1667, 0.5, 0.5188], ["Si", 0.3333, 0.8333, 0.5188], ["Si", 0.1667, 1.0, 0.5188], ["Si", 0.3333, 0.3333, 0.5188], ["Si", 0.5, 0.6667, 0.5188], ["Si", 0.5, 0.1667, 0.5188], ["Si", 0.6667, 0.5, 0.5188], ["Si", 0.8333, 0.8333, 0.5188], ["Si", 0.6667, 1.0, 0.5188], ["Si", 0.8333, 0.3333, 0.5188], ["Si", 0.0, 0.6667, 0.5188], ["Si", 0.0, 0.1667, 0.5188], ["C", 0.1667, 0.6667, 0.5042], ["C", 0.3333, 0.0, 0.5042], ["C", 0.1667, 0.1667, 0.5042], ["C", 0.3333, 0.5, 0.5042], ["C", 0.5, 0.8333, 0.5042], ["C", 0.5, 0.3333, 0.5042], ["C", 0.6667, 0.6667, 0.5042], ["C", 0.8333, 0.0, 0.5042], ["C", 0.6667, 0.1667, 0.5042], ["C", 0.8333, 0.5, 0.5042], ["C", 0.0, 0.8333, 0.5042], ["C", 0.0, 0.3333, 0.5042], ["Si", 0.1667, 0.6667, 0.4604], ["Si", 0.3333, 0.0, 0.4604], ["Si", 0.1667, 0.1667, 0.4604], ["Si", 0.3333, 0.5, 0.4604], ["Si", 0.5, 0.8333, 0.4604], ["Si", 0.5, 0.3333, 0.4604], ["Si", 0.6667, 0.6667, 0.4604], ["Si", 0.8333, 0.0, 0.4604], ["Si", 0.6667, 0.1667, 0.4604], ["Si", 0.8333, 0.5, 0.4604], ["Si", 0.0, 0.8333, 0.4604], ["Si", 0.0, 0.3333, 0.4604], ["C", 1.0, 0.5, 0.4459], ["C", 0.1667, 0.8333, 0.4459], ["C", 0.0, 0.0, 0.4459], ["C", 0.1667, 0.3333, 0.4459], ["C", 0.3333, 0.6667, 0.4459], ["C", 0.3333, 0.1667, 0.4459], ["C", 0.5, 0.5, 0.4459], ["C", 0.6667, 0.8333, 0.4459], ["C", 0.5, 1.0, 0.4459], ["C", 0.6667, 0.3333, 0.4459], ["C", 0.8333, 0.6667, 0.4459], ["C", 0.8333, 0.1667, 0.4459], ["Si", 1.0, 0.5, 0.402], ["Si", 0.1667, 0.8333, 0.402], ["Si", 0.0, 0.0, 0.402], ["Si", 0.1667, 0.3333, 0.402], ["Si", 0.3333, 0.6667, 0.402], ["Si", 0.3333, 0.1667, 0.402], ["Si", 0.5, 0.5, 0.402], ["Si", 0.6667, 0.8333, 0.402], ["Si", 0.5, 1.0, 0.402], ["Si", 0.6667, 0.3333, 0.402], ["Si", 0.8333, 0.6667, 0.402], ["Si", 0.8333, 0.1667, 0.402], ["C", 0.1667, 0.6667, 0.3874], ["C", 0.3333, 0.0, 0.3874], ["C", 0.1667, 0.1667, 0.3874], ["C", 0.3333, 0.5, 0.3874], ["C", 0.5, 0.8333, 0.3874], ["C", 0.5, 0.3333, 0.3874], ["C", 0.6667, 0.6667, 0.3874], ["C", 0.8333, 0.0, 0.3874], ["C", 0.6667, 0.1667, 0.3874], ["C", 0.8333, 0.5, 0.3874], ["C", 0.0, 0.8333, 0.3874], ["C", 0.0, 0.3333, 0.3874], ["H", 0.1667, 0.6667, 0.3626], ["H", 0.3333, 0.0, 0.3626], ["H", 0.1667, 0.1667, 0.3626], ["H", 0.3333, 0.5, 0.3626], ["H", 0.5, 0.8333, 0.3626], ["H", 0.5, 0.3333, 0.3626], ["H", 0.6667, 0.6667, 0.3626], ["H", 0.8333, 0.0, 0.3626], ["H", 0.6667, 0.1667, 0.3626], ["H", 0.8333, 0.5, 0.3626], ["H", 0.0, 0.8333, 0.3626], ["H", 0.0, 0.3333, 0.3626], ["Si", 0.9978, 0.4988, 0.9997], ["Si", 0.1606, 0.8265, 0.9996], ["Si", 0.9987, 0.9987, 0.9997], ["Si", 0.1674, 0.3434, 0.9985], ["Si", 0.3375, 0.6697, 0.0022], ["Si", 0.3243, 0.1588, 0.9985], ["Si", 0.4958, 0.4903, 0.9974], ["Si", 0.6703, 0.8392, 0.0003], ["Si", 0.4998, 0.0015, 0.0036], ["Si", 0.664, 0.3269, 0.999], ["Si", 0.8287, 0.6648, 0.9993], ["Si", 0.8397, 0.1682, 0.0011], ["C", 0.1659, 0.6647, 0.0144], ["C", 0.3279, 0.9957, 0.0147], ["C", 0.1643, 0.1706, 0.0128], ["C", 0.3357, 0.5011, 0.0141], ["C", 0.5026, 0.8355, 0.0158], ["C", 0.4959, 0.326, 0.0136], ["C", 0.6618, 0.6648, 0.0127], ["C", 0.8361, 0.0006, 0.0155], ["C", 0.6703, 0.1657, 0.0153], ["C", 0.8305, 0.4983, 0.0135], ["C", 0.9978, 0.8318, 0.0142], ["C", 0.0007, 0.3362, 0.0152], ["Si", 0.166, 0.6663, 0.0584], ["Si", 0.3316, 0.9992, 0.0584], ["Si", 0.1663, 0.168, 0.0575], ["Si", 0.3338, 0.4995, 0.0581], ["Si", 0.5009, 0.8335, 0.0591], ["Si", 0.4988, 0.3316, 0.0576], ["Si", 0.6652, 0.6659, 0.0575], ["Si", 0.8341, 0.0001, 0.0588], ["Si", 0.6679, 0.1669, 0.0587], ["Si", 0.8325, 0.4994, 0.0577], ["Si", 0.9995, 0.8331, 0.0581], ["Si", 0.0002, 0.3339, 0.0585], ["C", 0.1667, 0.5, 0.0729], ["C", 0.3333, 0.8333, 0.0729], ["C", 0.1667, 1.0, 0.0729], ["C", 0.3333, 0.3333, 0.0729], ["C", 0.5, 0.6667, 0.0729], ["C", 0.5, 0.1667, 0.0729], ["C", 0.6667, 0.5, 0.0729], ["C", 0.8333, 0.8333, 0.0729], ["C", 0.6667, 1.0, 0.0729], ["C", 0.8333, 0.3333, 0.0729], ["C", 0.0, 0.6667, 0.0729], ["C", 0.0, 0.1667, 0.0729], ["Si", 0.1667, 0.5, 0.1168], ["Si", 0.3333, 0.8333, 0.1168], ["Si", 0.1667, 1.0, 0.1168], ["Si", 0.3333, 0.3333, 0.1168], ["Si", 0.5, 0.6667, 0.1168], ["Si", 0.5, 0.1667, 0.1168], ["Si", 0.6667, 0.5, 0.1168], ["Si", 0.8333, 0.8333, 0.1168], ["Si", 0.6667, 1.0, 0.1168], ["Si", 0.8333, 0.3333, 0.1168], ["Si", 0.0, 0.6667, 0.1168], ["Si", 0.0, 0.1667, 0.1168], ["C", 0.1667, 0.6667, 0.1314], ["C", 0.3333, 0.0, 0.1314], ["C", 0.1667, 0.1667, 0.1314], ["C", 0.3333, 0.5, 0.1314], ["C", 0.5, 0.8333, 0.1314], ["C", 0.5, 0.3333, 0.1314], ["C", 0.6667, 0.6667, 0.1314], ["C", 0.8333, 0.0, 0.1314], ["C", 0.6667, 0.1667, 0.1314], ["C", 0.8333, 0.5, 0.1314], ["C", 0.0, 0.8333, 0.1314], ["C", 0.0, 0.3333, 0.1314], ["Si", 0.1667, 0.6667, 0.1752], ["Si", 0.3333, 0.0, 0.1752], ["Si", 0.1667, 0.1667, 0.1752], ["Si", 0.3333, 0.5, 0.1752], ["Si", 0.5, 0.8333, 0.1752], ["Si", 0.5, 0.3333, 0.1752], ["Si", 0.6667, 0.6667, 0.1752], ["Si", 0.8333, 0.0, 0.1752], ["Si", 0.6667, 0.1667, 0.1752], ["Si", 0.8333, 0.5, 0.1752], ["Si", 0.0, 0.8333, 0.1752], ["Si", 0.0, 0.3333, 0.1752], ["C", 1.0, 0.5, 0.1897], ["C", 0.1667, 0.8333, 0.1897], ["C", 0.0, 0.0, 0.1897], ["C", 0.1667, 0.3333, 0.1897], ["C", 0.3333, 0.6667, 0.1897], ["C", 0.3333, 0.1667, 0.1897], ["C", 0.5, 0.5, 0.1897], ["C", 0.6667, 0.8333, 0.1897], ["C", 0.5, 1.0, 0.1897], ["C", 0.6667, 0.3333, 0.1897], ["C", 0.8333, 0.6667, 0.1897], ["C", 0.8333, 0.1667, 0.1897], ["Si", 1.0, 0.5, 0.2336], ["Si", 0.1667, 0.8333, 0.2336], ["Si", 0.0, 0.0, 0.2336], ["Si", 0.1667, 0.3333, 0.2336], ["Si", 0.3333, 0.6667, 0.2336], ["Si", 0.3333, 0.1667, 0.2336], ["Si", 0.5, 0.5, 0.2336], ["Si", 0.6667, 0.8333, 0.2336], ["Si", 0.5, 1.0, 0.2336], ["Si", 0.6667, 0.3333, 0.2336], ["Si", 0.8333, 0.6667, 0.2336], ["Si", 0.8333, 0.1667, 0.2336], ["C", 0.1667, 0.6667, 0.2482], ["C", 0.3333, 0.0, 0.2482], ["C", 0.1667, 0.1667, 0.2482], ["C", 0.3333, 0.5, 0.2482], ["C", 0.5, 0.8333, 0.2482], ["C", 0.5, 0.3333, 0.2482], ["C", 0.6667, 0.6667, 0.2482], ["C", 0.8333, 0.0, 0.2482], ["C", 0.6667, 0.1667, 0.2482], ["C", 0.8333, 0.5, 0.2482], ["C", 0.0, 0.8333, 0.2482], ["C", 0.0, 0.3333, 0.2482], ["H", 0.1667, 0.6667, 0.273], ["H", 0.3333, 0.0, 0.273], ["H", 0.1667, 0.1667, 0.273], ["H", 0.3333, 0.5, 0.273], ["H", 0.5, 0.8333, 0.273], ["H", 0.5, 0.3333, 0.273], ["H", 0.6667, 0.6667, 0.273], ["H", 0.8333, 0.0, 0.273], ["H", 0.6667, 0.1667, 0.273], ["H", 0.8333, 0.5, 0.273], ["H", 0.0, 0.8333, 0.273], ["H", 0.0, 0.3333, 0.273], ["Be", 0.2456, 0.9524, 0.8761], ["Be", 0.3359, 0.7583, 0.8985], ["O", 0.7587, 0.4486, 0.72], ["O", 0.1884, 0.9358, 0.802], ["O", 0.8596, 0.4367, 0.8599], ["O", 0.9395, 0.3312, 0.7236], ["O", 0.6386, 0.165, 0.8696], ["O", 0.5765, 0.6542, 0.7163], ["O", 0.3629, 0.5202, 0.9169], ["O", 0.3383, 0.2739, 0.9051], ["Be", 0.7855, 0.2612, 0.8511], ["Be", 0.8602, 0.024, 0.9484], ["O", 0.6346, 0.4692, 0.8974], ["Be", 0.13, 0.9594, 0.9469], ["O", 0.5714, 0.346, 0.834], ["O", 0.7036, 0.4359, 0.7802], ["Be", 0.4818, 0.646, 0.8999], ["O", 0.3572, 0.6925, 0.9641], ["O", 0.6478, 0.2946, 0.6717], ["O", 0.5032, 0.8645, 0.9179], ["Hf", 0.1815, 0.6986, 0.7078], ["Be", 0.924, 0.1535, 0.8899], ["O", 0.9916, 0.9896, 0.9607], ["O", 0.175, 0.988, 0.9111], ["O", 0.9201, 0.9267, 0.823], ["O", 0.3222, 0.1581, 0.6733], ["O", 0.0368, 0.2125, 0.8133], ["Be", 0.69, 0.2829, 0.7854], ["O", 0.4941, 0.9621, 0.8235], ["O", 0.6506, 0.8117, 0.671], ["O", 0.6536, 0.2964, 0.9622], ["Be", 0.1668, 0.3737, 0.8272], ["O", 0.8466, 0.1664, 0.6726], ["O", 0.4357, 0.629, 0.8213], ["O", 0.4694, 0.1392, 0.9183], ["O", 0.3449, 0.2385, 0.793], ["O", 0.293, 0.3544, 0.8469], ["Be", 0.768, 0.8643, 0.8905], ["O", 0.1734, 0.3463, 0.674], ["O", 0.7907, 0.663, 0.6738], ["Hf", 0.6548, 0.5398, 0.7442], ["Be", 0.1482, 0.7718, 0.7973], ["O", 0.8086, 0.009, 0.9119], ["O", 0.9849, 0.312, 0.9091], ["O", 0.2543, 0.0505, 0.7238], ["O", 0.5003, 0.5167, 0.669], ["Be", 0.0744, 0.6493, 0.94], ["O", 0.8662, 0.1663, 0.854], ["O", 0.6952, 0.8839, 0.963], ["Be", 0.4422, 0.8519, 0.9501], ["O", 0.8889, 0.8254, 0.8927], ["O", 0.338, 0.8786, 0.8783], ["O", 0.2949, 0.5967, 0.7306], ["Be", 0.953, 0.7082, 0.763], ["O", 0.5552, 0.1336, 0.7808], ["Hf", 0.5514, 0.9424, 0.8661], ["Hf", 0.3687, 0.6457, 0.7774], ["O", 0.6412, 0.7287, 0.9113], ["Hf", 0.9729, 0.1807, 0.7088], ["Be", 0.6452, 0.8621, 0.9286], ["Be", 0.5855, 0.1402, 0.6862], ["O", 0.1651, 0.3826, 0.9606], ["O", 0.9758, 0.678, 0.7989], ["Be", 0.3178, 0.1325, 0.9244], ["O", 0.2329, 0.4266, 0.7912], ["O", 0.3735, 0.8713, 0.7228], ["O", 0.8213, 0.6629, 0.9618], ["Be", 0.4006, 0.4104, 0.9293], ["Hf", 0.5288, 0.2702, 0.8816], ["O", 0.3433, 0.6684, 0.6751], ["Be", 0.5501, 0.1515, 0.9477], ["Hf", 0.7858, 0.9194, 0.7641], ["O", 0.5589, 0.8208, 0.7602], ["O", 0.4965, 0.0007, 0.9652], ["Hf", 0.8004, 0.5136, 0.8221], ["O", 0.2535, 0.7238, 0.791], ["O", 0.0492, 0.6939, 0.7383], ["Be", 0.6487, 0.6642, 0.682], ["Be", 0.3791, 0.1968, 0.7085], ["O", 0.7028, 0.633, 0.8289], ["O", 0.032, 0.0205, 0.677], ["Be", 0.8907, 0.4311, 0.7087], ["Be", 0.973, 0.0896, 0.841], ["Be", 0.3289, 0.6059, 0.8478], ["O", 0.1374, 0.8114, 0.9607], ["O", 0.533, 0.9923, 0.6723], ["Be", 0.7683, 0.802, 0.8371], ["O", 0.7531, 0.9885, 0.7223], ["O", 0.7547, 0.0443, 0.7946], ["Be", 0.613, 0.3352, 0.7056], ["O", 0.5198, 0.1594, 0.7159], ["O", 0.2842, 0.1153, 0.9614], ["Hf", 0.7903, 0.6408, 0.9173], ["O", 0.479, 0.3672, 0.7171], ["O", 0.9621, 0.6103, 0.9115], ["O", 0.4806, 0.4582, 0.9607], ["O", 0.0983, 0.8834, 0.8582], ["Be", 0.1744, 0.0074, 0.69], ["O", 0.5008, 0.5266, 0.7724], ["O", 0.8785, 0.176, 0.9632], ["O", 0.172, 0.8498, 0.676], ["Be", 0.3803, 0.0169, 0.727], ["Be", 0.2319, 0.2433, 0.8753], ["Hf", 0.4683, 0.454, 0.8166], ["Be", 0.0536, 0.898, 0.8262], ["Be", 0.8683, 0.1865, 0.8136], ["O", 0.9831, 0.079, 0.7528], ["Be", 0.599, 0.0246, 0.7953], ["O", 0.0598, 0.1174, 0.8742], ["O", 0.0059, 0.5246, 0.6785], ["Hf", 0.17, 0.2313, 0.7736], ["Hf", 0.5464, 0.8384, 0.7098], ["Hf", 0.3463, 0.4688, 0.7039], ["Hf", 0.3897, 0.0917, 0.8133], ["Be", 0.0466, 0.9487, 0.8853], ["O", 0.1982, 0.2998, 0.7298], ["O", 0.1596, 0.4989, 0.8491], ["O", 0.3471, 0.1135, 0.8574], ["O", 0.2004, 0.6332, 0.9177], ["Be", 0.2715, 0.5499, 0.9404], ["O", 0.4146, 0.701, 0.8748], ["O", 0.0048, 0.495, 0.9613], ["O", 0.6966, 0.8686, 0.8582], ["Be", 0.9995, 0.3321, 0.9475], ["O", 0.8009, 0.2963, 0.8114], ["O", 0.8227, 0.7399, 0.7575], ["Hf", 0.0359, 0.4917, 0.8864]]}, "definitions": "The barrier for holes is the channel's valence edge less the insulator's, and that for electrons is the insulator's conduction edge less the channel's. By our own rule, the glass's valence edge passes over one filled level for every 20 anions, which in oxides usually puts it 0.2 to 0.7 eV under the highest, and with nitrogen can put it further. Its conduction edge passes over up to as many empty levels that are spread over fewer than ten atoms.", "run_times": ["r²SCAN and HSE06 on the channel's crystal (8 atoms): 8 s on 16 vCPUs (Intel Xeon).", "melt, quench and vibrations of the glass with PET-MAD, 6 runs (124 atoms): 1,548 to 3,564 s each on 4 vCPUs (AMD EPYC, Intel Xeon).", "r²SCAN relaxation of the glass in the DFT code, 6 runs (124 atoms): 141 to 421 s each on 16 vCPUs (AMD EPYC, Intel Xeon).", "levels of the glass in the DFT code, once with HSE06 and twice with dielectric-dependent PBE0, 6 runs (124 atoms): 295 to 444 s each on 16 vCPUs (AMD EPYC).", "melt and quench of the insulator on the channel with PET-MAD, 10 runs (295 atoms): 850 to 1,586 s each on 16 vCPUs (AMD EPYC, Intel Xeon).", "r²SCAN relaxation of the stack in the DFT code, 10 runs (391 atoms): 220 to 431 s each on 16 vCPUs (AMD EPYC, Intel Xeon)."]}